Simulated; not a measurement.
{"formula": "TaMoFe4", "space_group": "P-3m1", "property": "magnetic moments under pressure", "method": {"name": "r²SCAN, from cells of slightly less and more volume with the shape and atoms relaxed, at 0 K", "program": "dft", "known_error": "In our tests of r²SCAN on three strongly magnetic metals, the net moment's fall with pressure was within 12% of the measured one in two of them, but three times too small in YFe₂, and in 29 crystals whose d ln m/d ln V was 1 or more, another meta-GGA found no magnetic order in half, and typically differed by a factor of two in the rest."}, "notes": ["The values leave out spin–orbit coupling.", "The remaining notes are on the crystal's structure and ground state.", "r²SCAN puts the magnetic metals Cr, Fe and Co too low in energy beside many of their compounds, so one that has been made can seem unstable, most of all where that element is among its competing phases.", "r²SCAN can give a metal moments that are too large, or that the real one lacks, and can choose the wrong order."], "values": {"log_moment_slope_with_log_volume": 1.12, "hydrostatic_bulk_modulus_GPa": 197}, "structure": {"cell": {"a": 4.835, "c": 7.853}, "sites": [["Ta", "2d", "1/3", "2/3", 0.0687], ["Mo", "2d", "1/3", "2/3", 0.4479], ["Fe", "1a", 0, 0, 0], ["Fe", "1b", 0, 0, 0.5], ["Fe", "6i", 0.1694, 0.8306, 0.7503]], "relaxed_in": "r²SCAN", "starting_structure": "a guess, made by putting other elements into another crystal's structure, and relaxing or resizing it with learned potentials"}, "ground_state": {"method": "r²SCAN", "program": "dft", "energy_above_hull_meV_per_atom": 94, "magnetic_order": "ferromagnetic"}, "notes_on_the_results": {"notes": ["With 2% less and more volume (steps of 0.02 in ln V), and the shape and atoms relaxed, in the same magnetic order, the pressure changes by +4.07 and −3.79 GPa, which is a bulk modulus of 197 GPa. Each 1% of volume changes a by 0.33% and c by 0.34%.", "The integral of the spin density's size, which is 1.96 μB per atom, changes by −2.31% when squeezed and by +2.15% when stretched, so d ln m/d ln V is 1.12. The net moment changes by −0.197 and +0.171 μB per formula unit."]}, "run_times": {"this_property": ["r²SCAN relaxation in a fixed cell, 5 runs (12 atoms, 700 k-points, spin-polarised): from 19 s (2 steps) to 30 s (3 steps) on 16 vCPUs (AMD EPYC), summing to 2.2 min."]}}